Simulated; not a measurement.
{"formula": "Mg6PdAu", "space_group": "I4/mmm", "property": "optical response and colour of a metal", "method": {"name": "r²SCAN", "program": "dft", "known_error": "In our tests on 21 metals, its reflectance near 633 nm missed the measured one by 4 percentage points in the median, but by 19 to 28 in copper, TiN and AuAl₂, and in an earlier test by 38 in VN."}, "notes": ["The spectrum is that of independent particles, without local fields or spin–orbit coupling. The free electrons' damping isn't calculated, but taken as 0.1 eV. The transitions between bands are smeared by 0.1 eV, and their lifetimes, which would smooth peaks and dips, are left out.", "A reflectance is a flat surface's at normal incidence, and the colour is that of its mirror reflection in daylight. They and ε are means over polarisations. The film is free-standing and has that mean ε, and the sunlight is AM1.5G. The sphere is far smaller than the wavelength, and a value for a range is a mean over photon energy.", "The lowest plasmon is taken as the first energy at which ε₁ rises through zero with an ε₂ under 2, or under 5 if that zero is sharp. The strongest peak of energy loss can lie far higher. Over 8 eV ε₁ often grazes zero, so the plasmon can be many eV wide, and another zero could have counted. Its energy hasn't been tested against measurement."], "structure": {"cell": {"a": 4.707, "c": 13.873}, "sites": [["Mg", "4e", 0, 0, 0.2474], ["Mg", "8g", 0, 0.5, 0.1067], ["Pd", "2a", 0, 0, 0], ["Au", "2b", 0, 0, 0.5]], "relaxed_in": "r²SCAN", "starting_structure": "a calculated one from the Alexandria database"}, "values": {"unscreened_plasma_energy_of_free_electrons_eV": 6.88, "least_unscreened_plasma_energy_over_polarisations_eV": 6.45, "polarisation_of_plasmon_and_onset": "none, as they are those of the mean ε", "lowest_plasmon_eV": 10.33, "interband_onset_eV": null, "reflectance_percent": {"450 nm": 77, "550 nm": 78, "633 nm": 79, "650 nm": 79}, "permittivity_at_633_nm": {"ε1": -22, "ε2": 16}, "interband_ε2": {"0.5 eV": 39, "0.75 eV": 38, "1 eV": 48, "1.25 eV": 36, "1.5 eV": 32, "2 eV": 15, "3 eV": 5.5, "5 eV": 2.0}, "plasmonic_quality_−ε1/ε2_at_633_nm": 1.3, "colour_CIELAB": {"L*": 91, "a*": 1, "b*": 1, "C*": 1}, "sunlight_absorbed_by_an_opaque_piece_percent": 20, "daylight_through_a_10_nm_film_percent": 24, "width_of_hyperbolic_range_eV": 0.0, "absorption_of_a_small_sphere_in_water_um2_per_um3": {"400 to 700 nm": 12, "700 to 1350 nm": 2.5}, "mean_interband_ε2_from_800_to_2500_nm": 39}, "ground_state": {"method": "r²SCAN", "program": "dft", "energy_above_hull_meV_per_atom": 70, "magnetic_order": "none"}, "notes_on_the_results": {"notes": ["The free electrons' plasma energy is 6.88 eV (7.1 across c and 6.4 along c). With the transitions between bands, the lowest plasmon lies at 10.33 eV, where the mean ε₁ rises through zero and ε₂, with the free electrons' part, is 0.92.", "Up to 8 eV, the mean ε₂ of the transitions between bands has a local peak of 48 at 1.0 eV. It is already over 1 at 0.3 eV, the lowest energy that is looked at, so no onset is given. A clear window, in which it stays under 1 just above the plasmon, is looked for only where the plasmon lies under 5 eV.", "At 633 nm, depending on the polarisation, it reflects 77% across c and 82% along c, a contrast of 5 points.", "The absorption of a small sphere of it in water has no strong, clear peak between 0.5 and 5 eV, but rises to 254 μm² per μm³ by 5 eV. The sphere's plasmon needs ε₁ near −3.5 and a small ε₂."]}, "run_times": {"this_property": ["r²SCAN single point with independent-particle optics (8 atoms, 400 k-points, 200-point k-mesh for the optics, 101 bands, k·p interpolation between the k-points): 82 s on 4 vCPUs (AMD EPYC)."]}}